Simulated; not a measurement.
{"formula": "MgIrP", "space_group": "P2_1/c", "property": "plasma frequency and Fermi velocity", "method": {"name": "r²SCAN", "program": "The DFT code and BoltzTraP2 26.3.1", "known_error": "In our tests on 28 metals, its plasma frequencies missed the measured ones by 13% in the median and were mostly too high, most of all in the magnets Fe and FeSn, at 1.7 and 2.6 times the measured."}, "notes": ["BoltzTraP2 interpolated the bands from 2286 irreducible k-points. The sums over the Fermi surface are at 300 K, without spin–orbit coupling. The plasma frequency is Drude's, unscreened. All electrons are taken to have one mean free path λ, which isn't calculated. Correlations that make electrons heavier are left out."], "values": {"plasma_frequency_eV": 1.92, "rms_fermi_velocity_1e5_m_per_s": 4.26, "resistivity_times_mean_free_path_1e-16_ohm_m2": 60.2, "lowest_plasma_frequency_eV": 1.65, "highest_plasma_frequency_eV": 2.29, "resistivity_times_mean_free_path_along_best_axis_1e-16_ohm_m2": 44.1, "resistivity_times_mean_free_path_along_worst_axis_1e-16_ohm_m2": 80.0}, "structure": {"cell": {"a": 5.334, "b": 5.172, "c": 7.51, "beta": 116.39}, "sites": [["Mg", "4e", 0.2108, 0.1106, 0.3839], ["Ir", "4e", 0.3741, 0.6184, 0.3064], ["P", "4e", 0.2055, 0.6134, 0.5372]], "relaxed_in": "r²SCAN", "starting_structure": "a calculated one from the Open Quantum Materials Database"}, "ground_state": {"method": "r²SCAN", "program": "dft", "energy_above_hull_meV_per_atom": 27, "magnetic_order": "none"}, "notes_on_the_results": {"notes": ["The plasma frequency is 2.29 eV along b, 1.77 at 13° from the normal to the bc plane and 1.65 at 13° from c, with a root mean square of 1.92. On their own k-mesh, these sums have 0.12 states per eV and atom at the Fermi level.", "The resistivity times λ is 44.1 × 10⁻¹⁶ Ω m² along b, 68.5 at 12° from the normal to the bc plane and 80.0 at 12° from c, with a harmonic mean of 60.2."]}, "run_times": {"this_property": ["r²SCAN single point with band energies, 8 runs (12 atoms, 240 k-points): from 10 s (bands at 126 k-points) to 25 s (bands at 1,143 k-points) on 16 vCPUs (AMD EPYC), summing to 2.3 min.", "BoltzTraP2, band interpolation and Boltzmann transport, 4 runs (12 atoms, 4 bands): from 2 s (126 irreducible k-points) to 26 s (2,286 irreducible k-points) on 4 vCPUs (AMD EPYC), summing to 35 s.", "Together these used 40 vCPU-minutes."]}}